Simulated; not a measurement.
{"formula": "La2Pd6As3", "space_group": "P-62m", "property": "optical response and colour of a metal", "method": {"name": "r²SCAN", "program": "dft", "known_error": "In our tests on 21 metals, its reflectance near 633 nm missed the measured one by 4 percentage points in the median, but by 19 to 28 in copper, TiN and AuAl₂, and in an earlier test by 38 in VN."}, "notes": ["The spectrum is that of independent particles, without local fields or spin–orbit coupling. The free electrons' damping isn't calculated, but taken as 0.1 eV. The transitions between bands are smeared by 0.1 eV, and their lifetimes, which would smooth peaks and dips, are left out.", "A reflectance is a flat surface's at normal incidence, and the colour is that of its mirror reflection in daylight. They and ε are means over polarisations. The film is free-standing and has that mean ε, and the sunlight is AM1.5G. The sphere is far smaller than the wavelength, and a value for a range is a mean over photon energy.", "r²SCAN misplaces the f levels of La, so the transitions from or to them are unreliable.", "The lowest plasmon is taken as the first energy at which ε₁ rises through zero with an ε₂ under 2, or under 5 if that zero is sharp. The strongest peak of energy loss can lie far higher. Over 8 eV ε₁ often grazes zero, so the plasmon can be many eV wide, and another zero could have counted. Its energy hasn't been tested against measurement."], "values": {"unscreened_plasma_energy_of_free_electrons_eV": 2.58, "least_unscreened_plasma_energy_over_polarisations_eV": 2.48, "polarisation_of_plasmon_and_onset": "along c", "lowest_plasmon_eV": 11.54, "interband_onset_eV": null, "reflectance_percent": {"450 nm": 49, "550 nm": 54, "633 nm": 53, "650 nm": 53}, "permittivity_at_633_nm": {"ε1": 1.2, "ε2": 20}, "interband_ε2": {"0.5 eV": 71, "0.75 eV": 34, "1 eV": 28, "1.25 eV": 31, "1.5 eV": 22, "2 eV": 20, "3 eV": 10, "5 eV": 5.7}, "colour_CIELAB": {"L*": 78, "a*": -2, "b*": 5, "C*": 5}, "sunlight_absorbed_by_an_opaque_piece_percent": 45, "daylight_through_a_10_nm_film_percent": 25, "width_of_hyperbolic_range_eV": 0.0, "absorption_of_a_small_sphere_in_water_um2_per_um3": {"400 to 700 nm": 18, "700 to 1350 nm": 5.6}, "mean_interband_ε2_from_800_to_2500_nm": 34}, "structure": {"cell": {"a": 7.497, "c": 4.369}, "sites": [["La", "2c", "1/3", "2/3", 0], ["Pd", "3f", 0.2083, 0, 0], ["Pd", "3g", 0.699, 0, 0.5], ["As", "3g", 0.3656, 0, 0.5]], "relaxed_in": "r²SCAN", "starting_structure": "a calculated one from the Open Quantum Materials Database"}, "ground_state": {"method": "r²SCAN", "program": "dft", "energy_above_hull_meV_per_atom": 10, "magnetic_order": "none"}, "notes_on_the_results": {"notes": ["The free electrons' plasma energy is 2.58 eV (2.5 across c and 2.8 along c). The plasmon is given for light polarised along c, where the crystal conducts best. That polarisation's ε₁ first rises through zero at 0.27 eV, but with an ε₂ of 82 that is too damped to count as a plasmon. The lowest zero that is sharp, or has little loss, is the plasmon at 11.54 eV.", "For light polarised along c, the ε₂ of the transitions between bands is already over 1 at 0.3 eV, the lowest energy that is looked at, so no onset is given. A clear window, in which it stays under 1 just above the plasmon, is looked for only where the plasmon lies under 5 eV.", "At 633 nm, depending on the polarisation, it reflects 52% across c and 54% along c, a contrast of 2 points.", "The absorption of a small sphere of it in water has no strong, clear peak between 0.5 and 5 eV, but rises to 67 μm² per μm³ by 5 eV. The sphere's plasmon needs ε₁ near −3.5 and a small ε₂.", "From 3.28 eV to 4.07 eV, ε₁ is negative for one polarisation and positive for another, and that is the widest of several such stretches. But to count as hyperbolic it has to be larger in size than ε₂ in both, and no such range is 0.05 eV wide. Within that stretch it comes nearest at 3.46 eV, where ε is −1.2 + 9.1i across c and 1.0 + 8.1i along c."]}, "run_times": {"this_property": ["r²SCAN single point with independent-particle optics (11 atoms, 360 k-points, 206 bands, k·p interpolation between the k-points): 3.5 min on 4 vCPUs (AMD EPYC)."]}}